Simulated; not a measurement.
{"formula": "LaYCu2Ge2", "space_group": "P-3m1", "property": "relaxed structure and formation energy", "method": {"name": "r²SCAN", "program": "dft", "known_error": "On alloys and other crystals with few anions or none in our tests, it missed measured formation enthalpies by 0.05 eV per atom and volumes by 1.5% on average. Its competing phases and elements may have used one too. Put on one zero, their energies agreed within 0.13 meV per atom in nine of ten, but about one magnetic run in fifty ended in another state."}, "notes": ["A learned potential took the relaxation's first steps, and DFT finished it. No distortion of lower symmetry was looked for, except any that an order of spins or orbitals brings, so the crystal may be unstable against one.", "The hull is built from a list of measured and predicted phases of these elements, in the same method. Most of those were relaxed by a learned potential and then loosely by DFT, which in a few left the potential's cell as it was.", "In our tests the cohesive energies of 22 transition metals missed by 0.4 eV per atom on average, and a compound carries its elements' errors in proportion.", "The states at the Fermi level are averaged over about 0.1 eV.", "Our list of phases has no other structure of this formula, so none was compared."], "structure": {"cell": {"a": 4.245, "c": 7.882}, "sites": [["La", "1a", 0, 0, 0], ["Y", "1b", 0, 0, 0.5], ["Cu", "2d", "1/3", "2/3", 0.2737], ["Ge", "2d", "1/3", "2/3", 0.7367]], "relaxed_in": "r²SCAN", "before_relaxation": {"source": "a calculated one from the Alexandria database", "space_group": "P-3m1", "cell": {"a": 4.293, "c": 7.772}, "sites": [["La", "1a", 0, 0, 0], ["Y", "1b", 0, 0, 0.5], ["Cu", "2d", "1/3", "2/3", 0.2756], ["Ge", "2d", "1/3", "2/3", 0.737]]}}, "values": {"formation_energy_eV_per_atom": -0.76, "energy_above_hull_meV_per_atom": 0, "cohesive_energy_eV_per_atom": 4.69, "band_gap_eV": 0.0, "states_at_fermi_level_per_eV_per_atom": 0.25, "unenhanced_sommerfeld_coefficient_mJ_per_K2_per_mol_of_atoms": 0.58, "density_g_per_cm3": 6.75, "volume_Å3_per_atom": 20.5, "magnetic_order": "none", "dimensions_of_bonding": 3, "is_polar": false, "nearest_neighbours_Å": {"Cu–Ge": 2.45, "Y–Cu": 3.03, "La–Ge": 3.21}, "neighbours": {"La": "6 Ge at 3.21 Å and 6 Cu at 3.26 Å", "Y": "6 Cu at 3.03 Å and 6 Ge at 3.08 Å", "Cu": "3 Ge at 2.45 Å, 3 Y at 3.03 Å and 3 La at 3.26 Å", "Ge": "3 Cu at 2.45 Å, 3 Y at 3.08 Å and 3 La at 3.21 Å"}, "shortest_distances_of_other_pairs_Å": {"La–Y": 3.94}, "lowest_mixture_of_other_formulas": [{"formula": "LaCuGe", "space_group": "P6_3/mmc", "share_of_atoms": 0.5, "formation_energy_eV_per_atom": -0.743, "structure_is_by_analogy": true}, {"formula": "YCuGe", "space_group": "P6_3/mmc", "share_of_atoms": 0.5, "formation_energy_eV_per_atom": -0.766, "structure_is_by_analogy": true}], "energy_above_that_mixture_meV_per_atom": -6}, "notes_on_the_results": {"notes": ["The formation energy is relative to double hcp La, hcp Y (ferromagnetic in r²SCAN, unlike the real metal; the moments lower it by about 40 meV per atom), fcc Cu and diamond Ge.", "The relaxed crystal is itself among the listed phases, one from Alexandria.", "No lower state came from starting with parallel or opposed spins.", "Its electrons could fill whole bands, but these overlap the next by at least 1.10 eV."]}, "run_times": {"relaxation_and_ground_state": ["The learned potential PET-MAD, first guess at the structure, which DFT may not use (6 atoms): 14 s on 4 vCPUs (Intel Xeon).", "r²SCAN single point, 10 runs: from 10 s (6 atoms, 450 k-points, light settings) to 22 s (6 atoms, 972 k-points) on 4 vCPUs (AMD EPYC), summing to 2.4 min.", "r²SCAN single point, 2 runs (12 atoms, spin-polarised, light settings): 17 s (288 k-points) and 22 s (250 k-points) on 16 vCPUs (AMD EPYC).", "r²SCAN relaxation (6 atoms, 375 k-points, 5 steps): 13 s on 4 vCPUs (AMD EPYC).", "r²SCAN single point with band energies (6 atoms, 405 k-points, bands at 202 k-points): 16 s on 4 vCPUs (AMD EPYC).", "Together these used 23 vCPU-minutes."]}}